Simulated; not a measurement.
{"step": "C2H4* → CH2CH* + H*", "face": "Rh(100)", "about": "Part of a network of reactions for the thermal atomic layer deposition of Rh on itself. The slab was cut from the crystal at rev-vdW-DF2's lattice (a = 3.811 Å), and is 7.6 Å thick, with its lowest 60% of atoms held. In rev-vdW-DF2 its surface energy is 14% above that of the lowest face that was tried, (111). In rev-vdW-DF2's tests of this slab with Cl, CO and an adatom, a finer k-mesh than the energies' moved an energy of adsorption by up to 0.01 eV (0.6%), a wider cell (where the site was the same) by 0.007 eV (0.4%), and more held layers by 0.02 eV (1.1%), where the percentages are of those energies' mean size.", "method": "Plane-wave PAW DFT in our DFT code. rev-vdW-DF2 made the structures and vibrations, from starts that learned potentials proposed, and r²SCAN+rVV10, optB88-vdW and RPBE are single points on those structures. optB88-vdW is close kin to rev-vdW-DF2, so their agreement shows little, and RPBE has no dispersion, so it binds large fragments too weakly. A star marks what is adsorbed. Each fragment is alone in its cell on a clean face, where a film that grows is crowded and rough. Energies are electronic, with no zero-point energy unless they say so. The slab is Rh80, with its lowest 48 atoms held, in a cell of 1.16 nm² by 22.5 Å, with a dipole correction. Its k-mesh is 2×2 shifted for structures and 3×3 for energies, which are extrapolated from a Gaussian smearing of 0.2 eV. Each energy had a search for lower electronic states. rev-vdW-DF2's also tested for a magnet, and the other methods have spin only where it found one. Wavenumbers are with the slab held still, so by the reduced mass the stretch of a bond to one of its atoms is too low, by up to about half where that atom is much the lighter. Reactants and products are each at their lowest found, and apart, from runs that aren't among those timed here. Free molecules and solids were relaxed in rev-vdW-DF2 too, in cells and meshes of their own, and each method has one cutoff for them and the slab. Atoms count as bonded within 1.22 times the sum of their covalent radii plus 0.1 Å, and hollows of different stacking aren't told apart.", "search": "The learned potential PET-MAD began 18 scans and 40 guesses with the bonds half made, and refined the lowest, which it also tried at 24 other places. Another learned potential climbed from 32 copies of the lowest tops. DFT tried 2 of the lowest paths, and a lower one may exist. Moves between sites and conformers are taken to be faster than the step. One calculator jumped between all these structures, which is the likely cause of any warning on its trajectory's energy.", "known_errors": ["Against 15 barriers of small molecules on Ru, Rh, Ir and NiAl, derived from measurements (three are those of functionals that match molecular beams, one of them RPBE), the mean absolute error was 0.41 eV (46% of the mean size) in rev-vdW-DF2, 0.50 (55%) in r²SCAN+rVV10, 0.35 (39%) in optB88-vdW and 0.16 (18%) in RPBE. On average rev-vdW-DF2 put the 7 from the gas 0.56 eV (77%) too low, the 5 splittings on the surface 0.29 eV (31%) too low and the 3 recombinations 0.28 eV (22%) too high. In rev-vdW-DF2, 29 differences between them of over 0.2 eV (0.87 on average) were 58% off, and 86% had the right sign. So rev-vdW-DF2 missed our pass mark (0.2 eV and 25%, with differences under 50% off and 85% right in sign). RPBE met it. Trends between faces are barely tested. No measured case had a halogen, a precursor or a large ligand, or was on Mo or a silicide.", "A random 162 steps were searched again on PET-MAD alone, about three times as hard and from another seed. In rev-vdW-DF2 its top was over 0.1 eV lower (about 14% of a typical barrier) in 24, and that much higher in 11. Only 10 of the lower ones were converged saddles that lead to the products, and those were at most 0.5 eV lower.", "As a test of the program alone, VASP made r²SCAN+rVV10 single points on the same structures for 1099 steps of smaller fragments without spin. Its barriers differed from our DFT code's by a mean 0.004 eV (0.6% of their mean size), and by at most 0.03."], "outcome": "The top is a saddle that was converged on DFT's forces, with a negative curvature along its mode. DFT relaxations from its two sides gave the structures before and after it. Those could stop at 0.05 eV/Å, so either may be a shelf and no true minimum.", "top_above_the_reactants_eV": {"rev-vdW-DF2": 0.38, "r²SCAN+rVV10": 0.3, "optB88-vdW": 0.52, "RPBE": 0.57, "range": "0.27 eV, 61% of their mean size (0.22 eV without RPBE)"}, "top_above_the_free_molecule_eV": {"rev-vdW-DF2": -1.05, "r²SCAN+rVV10": -1.37, "optB88-vdW": -0.88, "RPBE": -0.09, "range": "1.28 eV, 151% of their mean size (0.49 eV without RPBE)", "signs": "agree"}, "reaction_energy_eV": {"rev-vdW-DF2": -0.2, "r²SCAN+rVV10": -0.32, "optB88-vdW": -0.06, "RPBE": 0.02, "range": "0.34 eV, 227% of their mean size (0.26 eV without RPBE)", "signs": "too near zero to tell"}, "rates": {"about": "By transition-state theory, at kT/h over the highest in free energy of the top and the two sides, with no tunnelling, diffusion or count of equivalent paths. Where two fragments meet, a constant is per site, and is to be multiplied by both coverages. The adsorbate's atoms vibrate harmonically on a rigid slab, with imaginary modes and those under 50 cm⁻¹ raised to that, which understates the entropy of what is loosely bound.", "°C": [200, 300, 400], "forward": {"rev-vdW-DF2_zero_point_change_to_the_top_eV": -0.17, "rev-vdW-DF2_prefactor_over_the_top_at_300_°C_per_s": "1.9e+12", "log10_rate_constant_per_s": {"rev-vdW-DF2": [9.9, 10.4, 10.7], "r²SCAN+rVV10": [10.9, 11.2, 11.4], "optB88-vdW": [8.5, 9.2, 9.7], "RPBE": [8.0, 8.8, 9.3], "range": [2.9, 2.4, 2.1], "range_without_RPBE": [2.4, 2.0, 1.7]}}, "backward": {"rev-vdW-DF2_zero_point_change_to_the_top_eV": 0.03, "rev-vdW-DF2_prefactor_over_the_top_at_300_°C_per_s": "1.1e+13", "log10_rate_constant_per_s": {"rev-vdW-DF2": [6.4, 7.6, 8.4], "r²SCAN+rVV10": [6.1, 7.4, 8.2], "optB88-vdW": [6.5, 7.6, 8.5], "RPBE": [6.9, 8.0, 8.8], "range": [0.8, 0.6, 0.6], "range_without_RPBE": [0.4, 0.2, 0.3]}}, "from_the_gas": {"about": "Of an ideal gas that is trapped at every collision, and then either leaves or takes this step, on 15 sites a nm².", "collisions_per_site_and_s_at_10_Pa": [15000.0, 14000.0, 13000.0], "log10_chance_per_collision": {"rev-vdW-DF2": [0.0, 0.0, 0.0], "r²SCAN+rVV10": [0.0, 0.0, 0.0], "optB88-vdW": [0.0, 0.0, 0.0], "RPBE": [-1.5, -1.9, -2.1], "range": [1.5, 1.9, 2.1], "range_without_RPBE": [0.0, 0.0, 0.0]}}}, "in_rev-vdW-DF2": {"apart": {"C2H4*": "C to 1 Rh (×2)", "CH2CH*": "C to 2 Rh (×2); H to 1 Rh", "H*": "H to 2 Rh"}, "along_the_path": {"before": {"eV_against_the_top_on_the_structures_mesh": -0.33, "parting_C4–H6_Å": 1.13, "bonded": "C to 2 Rh (×2)"}, "top": {"eV_against_the_top_on_the_structures_mesh": 0.0, "parting_C4–H6_Å": 1.56, "bonded": "C to 2 Rh (×2); H to 1 Rh (×2)"}, "after": {"eV_against_the_top_on_the_structures_mesh": -0.4, "parting_C4–H6_Å": 2.87, "bonded": "C to 2 Rh (×2); H to 1 Rh; H to 2 Rh"}}, "at_the_top": {"bonds_to_the_slab_Å": {"C1–Rh(s)": [2.16, 2.37], "H3–Rh(s)": [1.93], "C4–Rh(s)": [2.06, 2.1], "H6–Rh(s)": [1.66]}, "own_bonds_Å": {"C1–H2": 1.09, "C1–H3": 1.15, "C1–C4": 1.44, "C4–H5": 1.1}, "bader_charge_e": -0.24, "bader_charges_e": {"C1": -0.17, "H2": 0.06, "H3": 0.02, "C4": -0.21, "H5": 0.07, "H6": -0.02}, "work_function_eV": {"clean": 5.37, "with_it": 4.97}, "d_band_centre_of_the_bonded_atoms_when_clean_eV": -1.69, "largest_move_of_a_slab_atom_Å": 0.15, "wavenumbers_cm-1": "851i 145 187 292 369 512 528 693 821 920 1031 1096 1156 1340 1711 2398 3012 3045", "structure_Å": "C1 0.00 0.00 1.82; H2 -0.75 0.11 2.61; H3 0.39 -1.08 1.77; C4 0.99 1.03 1.66; H5 1.08 1.82 2.41; H6 2.31 0.21 1.47; Rh(s) -0.38 -1.54 0.06; Rh(s) -0.42 1.25 0.12; Rh(s) 2.38 1.19 0.14"}}, "notes": ["No barrier was sought between the gas and its adsorbed state."], "run_times": ["a search for a fragment's poses with the learned potential PET-MAD (86 atoms): 237 s on 16 vCPUs (AMD EPYC).", "a search for a step's saddles with the learned potential PET-MAD (86 atoms): 911 s on 16 vCPUs (AMD EPYC).", "rev-vdW-DF2 search for a saddle and its ends in our DFT code, with the learned potential PET-MAD choosing the steps (86 atoms): 490 s on 16 vCPUs (AMD EPYC).", "rev-vdW-DF2 relaxation of a slab in our DFT code (80 atoms): 67 s on 16 vCPUs (Intel Xeon).", "rev-vdW-DF2 single point on a slab in our DFT code, with a search for lower electronic states, 3 runs (80 to 86 atoms): 26 to 531 s each on 16 vCPUs (AMD EPYC).", "r²SCAN+rVV10 single point on a slab in our DFT code, with a search for lower electronic states, 2 runs (80 to 86 atoms): 214 to 309 s each on 16 vCPUs (AMD EPYC, Intel Xeon).", "optB88-vdW single point on a slab in our DFT code, with a search for lower electronic states, 2 runs (80 to 86 atoms): 87 to 98 s each on 16 vCPUs (Intel Xeon).", "RPBE single point on a slab in our DFT code, with a search for lower electronic states, 2 runs (80 to 86 atoms): 41 to 70 s each on 16 vCPUs (Intel Xeon).", "searches for saddles and their ends with a learned potential, and not DFT (86 atoms): 17 s on one shared H100.", "rev-vdW-DF2 force constants of an adsorbate by finite differences in our DFT code (86 atoms): 1,173 s on 16 vCPUs (Intel Xeon)."]}